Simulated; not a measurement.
{"formula": "Zr6P2N", "space_group": "C2/m", "property": "Bader charges", "method": {"name": "r²SCAN, with Bader's analysis of the density", "program": "our DFT code", "known_error": "In our tests on over 100 crystals, our DFT code's and VASP's mean charges of an element differed by 0.01 e in the median, and by about 0.3 e at most, in perchlorates, where our DFT code's match a calculation with all the electrons."}, "notes": ["Sites are numbered by element in the order of the structure's list, and are given only where an element's atoms differ by 0.05 e or more.", "A Bader charge is not an oxidation state: in a salt it's usually smaller, and in an alloy it also counts how the atoms share the space.", "Our own script averages the atoms' charges, and gives any maximum of the density on a bond between two like atoms of a non-metal or metalloid to those atoms.", "Electrons between the atoms, as in an electride, count as an atom's unless the density has a maximum there."], "structure": {"cell": {"a": 10.879, "b": 3.502, "c": 8.448, "beta": 91.18}, "sites": [["Zr", "4i", 0.0618, 0, 0.7497], ["Zr", "4i", 0.359, 0, 0.5563], ["Zr", "4i", 0.3655, 0, 0.9504], ["P", "4i", 0.2488, 0, 0.2509], ["N", "2a", 0, 0, 0]], "relaxed_in": "r²SCAN", "starting_structure": "a calculated one from the Alexandria database"}, "values": {"mean_charges_e": {"Zr": 0.99, "P": -2.0, "N": -1.92}, "charges_of_unlike_sites_e": {"Zr1": 1.1, "Zr2": 0.63, "Zr3": 1.23}, "mean_basin_volumes_Å3": {"Zr": 17.3, "P": 22.4, "N": 12.4}}, "ground_state": {"method": "r²SCAN", "program": "our DFT code", "energy_above_hull_meV_per_atom": 27, "magnetic_order": "none"}, "run_times": {"this_property": ["Our DFT code, r²SCAN single point with Bader charges (9 atoms, 576 k-points): 13 s on 16 vCPUs (AMD EPYC)."]}}